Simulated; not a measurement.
{"formula": "Cr5Si3", "space_group": "I4/mcm", "property": "optical response and colour of a metal", "method": {"name": "r²SCAN", "program": "dft", "known_error": "In our tests on 21 metals, its reflectance near 633 nm missed the measured one by 4 percentage points in the median, but by 19 to 28 in copper, TiN and AuAl₂, and in an earlier test by 38 in VN."}, "notes": ["The spectrum is that of independent particles, without local fields or spin–orbit coupling. The free electrons' damping isn't calculated, but taken as 0.1 eV. The transitions between bands are smeared by 0.1 eV, and their lifetimes, which would smooth peaks and dips, are left out.", "A reflectance is a flat surface's at normal incidence, and the colour is that of its mirror reflection in daylight. They and ε are means over polarisations. The film is free-standing and has that mean ε, and the sunlight is AM1.5G. The sphere is far smaller than the wavelength, and a value for a range is a mean over photon energy.", "These are the figures of the magnetic order that is given, and can change much with that order. The plasma energy and colour can be far off if the moments are false. Its magnetic order, with its orbitals, has less symmetry than the structure, and so adds to any difference between polarisations. Domains, or warmth, would average that part out.", "The lowest plasmon is taken as the first energy at which ε₁ rises through zero with an ε₂ under 2, or under 5 if that zero is sharp. The strongest peak of energy loss can lie far higher. Over 8 eV ε₁ often grazes zero, so the plasmon can be many eV wide, and another zero could have counted. Its energy hasn't been tested against measurement.", "The remaining notes are on the crystal's structure and ground state.", "A real form can lie above another if it is made at high pressure or temperature. DFT can also misrank two forms, as r²SCAN puts rutile above anatase, and hcp Co above bcc.", "r²SCAN puts the magnetic metals Cr, Fe and Co too low in energy beside many of their compounds, so one that has been made can seem unstable, most of all where that element is among its competing phases.", "r²SCAN can give a metal moments that are too large, or that the real one lacks, and can choose the wrong order."], "caution": "The crystal's structure or ground state is in some doubt; see the notes after the results.", "structure": {"cell": {"a": 9.171, "c": 4.637}, "sites": [["Cr", "4b", 0, 0.5, 0.25], ["Cr", "16k", 0.078, 0.2262, 0], ["Si", "4a", 0, 0, 0.25], ["Si", "8h", 0.1647, 0.6647, 0]], "relaxed_in": "r²SCAN", "starting_structure": "a measured one from the Crystallography Open Database"}, "values": {"unscreened_plasma_energy_of_free_electrons_eV": 1.42, "polarisation_of_plasmon_and_onset": "along c", "lowest_plasmon_eV": 21.88, "interband_onset_eV": null, "reflectance_percent": {"450 nm": 50, "550 nm": 52, "633 nm": 55, "650 nm": 56}, "permittivity_at_633_nm": {"ε1": 4.3, "ε2": 25}, "interband_ε2": {"0.5 eV": 37, "0.75 eV": 39, "1 eV": 38, "1.25 eV": 33, "1.5 eV": 32, "2 eV": 24, "3 eV": 17, "5 eV": 9.3}, "colour_CIELAB": {"L*": 78, "a*": 1, "b*": 3, "C*": 3}, "sunlight_absorbed_by_an_opaque_piece_percent": 45, "daylight_through_a_10_nm_film_percent": 20, "width_of_hyperbolic_range_eV": null, "absorption_of_a_small_sphere_in_water_um2_per_um3": {"400 to 700 nm": 12, "700 to 1350 nm": 3.5}, "mean_interband_ε2_from_800_to_2500_nm": 36}, "ground_state": {"method": "r²SCAN", "program": "dft", "energy_above_hull_meV_per_atom": 26, "magnetic_order": "antiferromagnetic"}, "notes_on_the_results": {"notes": ["The free electrons' plasma energy is 1.42 eV (1.1 across c and 1.9 along c). The plasmon is given for light polarised along c, where the crystal conducts best. That polarisation's ε₁ first rises through zero at 0.35 eV, but with an ε₂ of 36 that is too damped to count as a plasmon. The lowest zero that is sharp, or has little loss, is the plasmon at 21.88 eV.", "Up to 8 eV, the mean ε₂ of the transitions between bands has a local peak of 42 at 0.8 eV. For light polarised along c, the ε₂ of the transitions between bands is already over 1 at 0.3 eV, the lowest energy that is looked at, so no onset is given. A clear window, in which it stays under 1 just above the plasmon, is looked for only where the plasmon lies under 5 eV.", "At 633 nm, depending on the polarisation, it reflects 53% across c and 58% along c, a contrast of 4 points by the unrounded values.", "The absorption of a small sphere of it in water has no strong, clear peak between 0.5 and 5 eV, but rises to 45 μm² per μm³ by 5 eV. The sphere's plasmon needs ε₁ near −3.5 and a small ε₂.", "From 6.43 eV to 7.57 eV, ε₁ is negative for one polarisation and positive for another, and that is the widest of several such stretches. But to count as hyperbolic it has to be larger in size than ε₂ in both, and no such range is 0.05 eV wide. Within that stretch it comes nearest at 7.24 eV, where ε is −0.94 + 9.1i across c and 1.1 + 8.7i along c.", "The order of its spins splits polarisations that the structure makes alike, so its contrast between polarisations and any hyperbolic range may owe something to that order, and aren't given as values.", "The remaining notes are on the crystal's structure and ground state.", "The crystal lies 26 meV per atom above another structure of this formula, one built by analogy with a form of Mn₅Si₃, in space group P6_3/mcm.", "In its magnetic order, a distortion strains the crystal by up to 0.6% and shifts atoms by up to 0.04 Å, which is averaged out in the structure that is given."]}, "run_times": {"this_property": ["r²SCAN single point with independent-particle optics (16 atoms, 540 k-points, 113 empty bands, spin-polarised): 1.8 h on 16 vCPUs (Intel Xeon)."]}}